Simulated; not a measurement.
{"material": "amorphous SiO₂/largely crystalline HfO₂ with an oxide layer of 75% Ga and 25% Ge", "family": "dipole layers between amorphous silica and largely crystalline hafnia", "design": {"dopant": "Ge", "codopant": "Ga", "share": 75}, "added_cations_1e14_per_cm2": {"Ga": 5.44, "Ge": 1.81}, "method": "Learned potentials made this structure. NEP89 quenched the two films, and PET-MAD relaxed them, and then, with every mass set to 25 u, melted the middle of the stack at 5000 K, held it at 3200 K for 4.5 ps, cooled it to 1400 K in 9 ps and then to 100 K, and relaxed it. r²SCAN at 500 eV (PAW, Γ point, dipole correction) then relaxed it for up to 12 steps, towards 0.12 eV/Å. Atoms tagged 0 stayed where the potentials put them, and those tagged 2 moved as one body. The undoped stacks' and crystalline oxides' values were calculated beforehand in the DFT code, with the same PAW files. A threshold shift is the vacuum step of a blank, which is the same stack with a layer of HfO₂, less this stack's.", "check_against_measurements": "This method missed its check: for six elements, differences between mean shifts were 0.32 V off, where 0.25 was allowed and predicting no change gives 0.44. That supports a large change's direction, and not its size. The other quantities are unchecked. No measured shift was compared for Ga. No measured shift was compared for Ge.", "limits": "There is no silicon channel, gate metal or fixed charge, and the layer was put at the interface by hand. The potentials have no explicit long-range electrostatics. PET-MAD's energies favour large dipoles more than r²SCAN's do, so it probably exaggerates differences between layers. The slab's free faces can set its gap. The melt's height is fixed by an assumed volume for each oxide, which the added thickness mostly repeats.", "note": "This is one small glass. Its step scatters from glass to glass by 0.6 to 1.2 V, depending on the layer, so only the mean of many is a prediction. A state's shares are as the DFT code divides it among the atoms, and another division would give other shares.", "zero_of_the_shifts": "The blank only adds HfO₂ to HfO₂, which should shift nothing, yet its vacuum step lies 0.26 ± 0.05 V from that of the stack with no layer, for an unknown cause. So the zero of these shifts is unsure by about that much, and those from the blank were mostly more negative than the measured ones.", "threshold_shift_of_all_cells_V": {"mean": 0.175, "standard_error": 0.072, "cells": 128, "mean_from_the_stack_with_no_layer": 0.44}, "r2SCAN": {"vacuum_step_hafnia_less_silica_eV": -1.731, "slab_gap_eV": 4.041, "highest_filled_state_shares": {"O": 0.95, "Si": 0.0, "Hf": 0.04, "Ge": 0.0, "Ga": 0.0}, "lowest_empty_state_shares": {"O": 0.56, "Si": 0.02, "Hf": 0.17, "Ge": 0.12, "Ga": 0.14}, "threshold_shift_V": 0.041, "largest_force_left_eV_per_angstrom": 0.104, "dopants": {"Ga": {"effective_coordination_number": 4.19, "oxygen_bond_angstrom": 1.874, "share_of_its_oxygens_on_Si": 0.32, "share_of_its_oxygens_on_Hf": 0.64}, "Ge": {"effective_coordination_number": 4.4, "oxygen_bond_angstrom": 1.788, "share_of_its_oxygens_on_Si": 0.22, "share_of_its_oxygens_on_Hf": 0.44}}, "Si_O_Si_bridges": 41, "oxygens_on_one_Si": 14, "O_O_bonds": 0}, "structure_from_the_learned_potentials": {"cell_angstrom": [10.5, 10.5, 29.0], "elements": "O O O O O O O O O Si O O Si Si O Si Si Si O O O O O O O Si O O O O O Si O O O O O O O O O O Si Si Si O Si O O O Si O O O Si Si O O Si Si Si O Si O Si Si O O Si O Si Si O Hf O O O O O O O Hf Hf O O O Hf Hf O Hf O O O Hf Hf O Hf O O O Hf O O O O O O Hf O O O O Hf O O Hf O Hf Hf O O O O Hf O Hf O O O O O Hf O Hf Hf O Hf Hf O Hf O Hf O O Ge Ga O Ga O O Ga Ga Ge O O Ga O Ga O O O O O O O", "tags": "100100010010101110101101110110001101111000110010000000101110111110110000222121121221112121122211111112121211212221111122122112111222221221222122111111111111111111111", "positions_angstrom": [[2.068, 2.659, 10.204], [7.977, 2.748, 7.052], [0.426, 9.484, 7.634], [3.716, 7.902, 14.72], [2.584, 2.646, 5.924], [4.185, 0.449, 6.385], [9.515, 9.741, 5.447], [1.701, 5.415, 10.117], [2.039, 4.202, 7.95], [7.746, 1.691, 8.247], [9.792, 5.842, 12.859], [6.371, 1.012, 7.79], [2.253, 1.12, 9.703], [0.568, 9.525, 6.008], [8.176, 4.533, 14.861], [5.267, 4.976, 9.892], [1.511, 4.006, 10.936], [9.56, 9.828, 8.422], [6.3, 0.116, 10.583], [1.297, 8.131, 5.51], [8.7, 5.911, 10.374], [3.692, 0.376, 10.004], [8.597, 4.931, 5.81], [9.604, 9.277, 9.917], [7.515, 2.201, 9.793], [3.655, 0.499, 13.546], [0.085, 3.268, 6.422], [7.881, 4.173, 12.072], [5.578, 6.108, 11.019], [8.351, 9.051, 7.666], [9.152, 0.88, 8.252], [5.559, 10.349, 7.043], [3.83, 1.834, 12.619], [10.426, 3.935, 11.258], [2.138, 6.81, 7.686], [1.341, 7.863, 14.042], [1.013, 0.373, 10.482], [6.867, 1.78, 12.63], [2.618, 0.765, 14.768], [9.245, 4.48, 8.394], [2.243, 1.184, 8.076], [7.773, 6.522, 7.761], [9.195, 4.964, 11.621], [4.951, 7.385, 11.785], [9.147, 3.828, 6.886], [1.614, 5.299, 5.627], [4.0, 3.427, 12.228], [8.038, 7.598, 5.425], [1.598, 0.23, 5.674], [6.657, 4.666, 9.021], [1.607, 3.85, 6.432], [4.051, 5.562, 8.944], [10.165, 6.702, 6.79], [6.602, 9.758, 5.904], [7.377, 1.233, 11.109], [1.216, 6.734, 6.351], [5.082, 0.052, 14.172], [5.855, 7.752, 13.095], [5.005, 9.892, 9.851], [2.69, 1.112, 6.507], [1.417, 4.137, 16.116], [2.514, 4.09, 12.229], [10.134, 10.227, 11.125], [4.821, 8.556, 10.701], [2.762, 8.148, 13.377], [8.066, 5.465, 8.942], [4.759, 3.666, 10.774], [8.9, 0.761, 11.409], [8.619, 6.443, 6.388], [5.19, 9.317, 8.275], [2.451, 5.576, 8.698], [8.099, 9.102, 6.054], [5.631, 3.995, 21.758], [4.162, 7.496, 23.145], [2.866, 2.249, 23.52], [4.174, 2.421, 19.824], [5.308, 9.246, 23.571], [7.424, 5.662, 19.83], [4.284, 3.713, 17.555], [8.161, 3.997, 21.568], [0.337, 5.211, 15.558], [6.748, 5.746, 22.049], [1.497, 2.249, 22.046], [1.688, 2.367, 19.905], [4.289, 9.166, 19.426], [7.085, 7.9, 17.738], [1.498, 9.248, 22.043], [0.438, 2.45, 18.284], [0.059, 2.246, 23.572], [3.467, 7.24, 19.643], [3.402, 7.131, 12.289], [2.867, 9.25, 23.518], [2.865, 5.752, 23.519], [4.161, 0.496, 23.148], [8.119, 3.808, 19.355], [2.015, 0.996, 17.845], [3.242, 0.629, 19.424], [7.517, 0.254, 17.732], [4.961, 4.168, 13.344], [4.878, 0.78, 18.085], [5.854, 7.986, 15.059], [2.911, 7.498, 21.561], [4.479, 5.611, 19.553], [5.306, 5.745, 23.571], [2.53, 7.18, 17.841], [8.116, 5.748, 23.525], [6.94, 2.189, 19.856], [5.88, 9.48, 18.189], [0.381, 3.998, 21.759], [9.575, 9.235, 19.277], [0.382, 7.498, 21.758], [0.06, 9.247, 23.571], [9.412, 7.497, 23.151], [10.341, 9.389, 12.44], [1.761, 9.137, 19.876], [8.188, 7.487, 19.319], [9.033, 7.394, 14.887], [4.765, 4.319, 15.692], [4.16, 3.995, 23.149], [8.162, 0.497, 21.566], [1.609, 4.137, 17.782], [8.118, 2.249, 23.526], [8.163, 7.496, 21.567], [1.182, 0.556, 16.036], [1.904, 5.826, 19.984], [6.749, 2.248, 22.051], [7.054, 9.348, 19.942], [9.918, 0.754, 17.462], [2.82, 4.381, 15.368], [2.911, 0.498, 21.562], [5.633, 0.498, 21.759], [9.414, 0.496, 23.149], [0.383, 0.497, 21.755], [1.496, 5.749, 22.045], [3.088, 4.16, 19.366], [5.308, 2.246, 23.575], [6.749, 9.247, 22.048], [8.551, 0.426, 19.501], [5.635, 7.496, 21.758], [9.411, 3.997, 23.152], [8.117, 9.25, 23.524], [0.7, 8.229, 18.465], [2.909, 3.998, 21.564], [0.058, 5.748, 23.573], [8.594, 0.14, 16.238], [10.161, 8.587, 14.025], [6.152, 2.853, 15.067], [5.488, 2.489, 18.467], [8.267, 1.667, 15.386], [10.0, 10.07, 15.223], [6.805, 3.642, 13.376], [6.614, 1.002, 14.426], [9.478, 5.729, 14.579], [9.873, 6.796, 18.563], [3.033, 9.672, 12.82], [3.025, 8.199, 16.4], [9.51, 2.216, 19.729], [8.076, 3.313, 16.277], [7.265, 9.8, 15.272], [5.614, 6.093, 15.613], [6.866, 3.515, 17.683], [0.79, 2.605, 16.028], [4.771, 8.765, 16.674], [9.339, 3.702, 17.672], [1.45, 9.126, 16.732]]}, "structure_after_r2SCAN": {"cell_angstrom": [10.5, 10.5, 29.0], "elements": "O O O O O O O O O Si O O Si Si O Si Si Si O O O O O O O Si O O O O O Si O O O O O O O O O O Si Si Si O Si O O O Si O O O Si Si O O Si Si Si O Si O Si Si O O Si O Si Si O Hf O O O O O O O Hf Hf O O O Hf Hf O Hf O O O Hf Hf O Hf O O O Hf O O O O O O Hf O O O O Hf O O Hf O Hf Hf O O O O Hf O Hf O O O O O Hf O Hf Hf O Hf Hf O Hf O Hf O O Ge Ga O Ga O O Ga Ga Ge O O Ga O Ga O O O O O O O", "tags": "100100010010101110101101110110001101111000110010000000101110111110110000222121121221112121122211111112121211212221111122122112111222221221222122111111111111111111111", "positions_angstrom": [[2.12, 2.67, 10.203], [7.977, 2.748, 7.052], [0.426, 9.484, 7.634], [3.908, 8.105, 14.61], [2.584, 2.646, 5.924], [4.185, 0.449, 6.385], [9.515, 9.741, 5.447], [1.724, 5.424, 10.126], [2.039, 4.202, 7.95], [7.746, 1.691, 8.247], [9.909, 5.947, 12.735], [6.371, 1.012, 7.79], [2.293, 1.137, 9.689], [0.568, 9.525, 6.008], [8.309, 4.704, 14.754], [5.276, 4.987, 9.864], [1.55, 4.007, 10.933], [9.56, 9.828, 8.422], [6.34, 0.104, 10.557], [1.297, 8.131, 5.51], [8.748, 5.968, 10.326], [3.739, 0.414, 9.99], [8.597, 4.931, 5.81], [9.628, 9.272, 9.913], [7.524, 2.223, 9.776], [3.824, 0.493, 13.436], [0.085, 3.268, 6.422], [7.958, 4.252, 12.009], [5.644, 6.114, 10.97], [8.351, 9.051, 7.666], [9.152, 0.88, 8.252], [5.559, 10.349, 7.043], [3.951, 1.873, 12.582], [10.464, 3.935, 11.233], [2.138, 6.81, 7.686], [1.491, 7.935, 13.998], [1.041, 0.397, 10.428], [6.931, 1.841, 12.546], [2.87, 0.725, 14.725], [9.245, 4.48, 8.394], [2.243, 1.184, 8.076], [7.773, 6.522, 7.761], [9.275, 5.024, 11.554], [5.044, 7.404, 11.72], [9.147, 3.828, 6.886], [1.614, 5.299, 5.627], [4.055, 3.462, 12.182], [8.038, 7.598, 5.425], [1.598, 0.23, 5.674], [6.657, 4.666, 9.021], [1.607, 3.85, 6.432], [4.051, 5.562, 8.944], [10.165, 6.702, 6.79], [6.602, 9.758, 5.904], [7.416, 1.229, 11.064], [1.216, 6.734, 6.351], [5.284, 0.025, 13.978], [6.018, 7.835, 12.946], [5.028, 9.908, 9.832], [2.69, 1.112, 6.507], [1.646, 4.329, 15.928], [2.554, 4.086, 12.226], [10.183, 10.251, 11.083], [4.825, 8.556, 10.639], [2.894, 8.215, 13.303], [8.066, 5.465, 8.942], [4.772, 3.671, 10.718], [8.933, 0.76, 11.372], [8.619, 6.443, 6.388], [5.19, 9.317, 8.275], [2.451, 5.576, 8.698], [8.099, 9.102, 6.054], [6.034, 4.281, 21.554], [4.564, 7.781, 22.942], [3.269, 2.534, 23.317], [4.51, 2.688, 19.618], [5.711, 9.531, 23.367], [7.718, 5.929, 19.667], [4.559, 3.97, 17.379], [8.564, 4.282, 21.364], [0.503, 5.333, 15.375], [7.151, 6.031, 21.845], [1.9, 2.534, 21.842], [2.046, 2.691, 19.716], [4.715, 9.449, 19.272], [7.382, 8.136, 17.553], [1.901, 9.533, 21.84], [0.772, 2.693, 18.128], [0.462, 2.531, 23.368], [3.934, 7.523, 19.469], [3.522, 7.13, 12.282], [3.27, 9.536, 23.314], [3.268, 6.037, 23.316], [4.564, 0.781, 22.944], [8.459, 4.075, 19.175], [2.308, 1.182, 17.731], [3.611, 0.863, 19.229], [7.848, 0.533, 17.583], [5.048, 4.257, 13.232], [5.21, 1.051, 17.863], [6.052, 8.208, 14.878], [3.314, 7.783, 21.357], [4.827, 5.831, 19.436], [5.709, 6.03, 23.367], [2.985, 7.362, 17.687], [8.519, 6.034, 23.321], [7.282, 2.481, 19.672], [6.236, 9.755, 17.967], [0.784, 4.284, 21.555], [9.987, 9.393, 19.087], [0.785, 7.783, 21.554], [0.463, 9.533, 23.367], [9.815, 7.782, 22.947], [10.468, 9.466, 12.409], [2.179, 9.388, 19.702], [8.504, 7.726, 19.121], [9.155, 7.522, 14.782], [4.969, 4.541, 15.499], [4.563, 4.28, 22.945], [8.564, 0.783, 21.363], [1.881, 4.396, 17.588], [8.521, 2.535, 23.322], [8.566, 7.782, 21.363], [1.424, 0.664, 15.987], [2.212, 6.234, 19.741], [7.152, 2.533, 21.847], [7.443, 9.63, 19.734], [10.206, 1.01, 17.337], [3.036, 4.634, 15.19], [3.314, 0.783, 21.358], [6.036, 0.783, 21.555], [9.817, 0.781, 22.946], [0.786, 0.783, 21.551], [1.9, 6.034, 21.841], [3.418, 4.424, 19.143], [5.711, 2.532, 23.372], [7.152, 9.532, 21.844], [8.983, 0.62, 19.3], [6.038, 7.782, 21.554], [9.814, 4.282, 22.949], [8.52, 9.535, 23.32], [1.112, 8.184, 18.471], [3.312, 4.283, 21.361], [0.462, 6.033, 23.37], [8.851, 0.396, 16.075], [10.336, 8.697, 13.996], [6.242, 2.917, 14.937], [5.822, 2.754, 18.28], [8.523, 1.905, 15.225], [10.229, 10.203, 15.157], [6.873, 3.675, 13.253], [6.717, 1.125, 14.343], [9.612, 5.867, 14.452], [10.127, 6.893, 18.416], [3.134, 9.722, 12.683], [3.298, 8.471, 16.287], [9.856, 2.464, 19.571], [8.409, 3.516, 16.154], [7.465, 10.036, 15.185], [5.8, 6.317, 15.444], [7.176, 3.788, 17.515], [1.124, 2.76, 15.876], [5.042, 9.04, 16.516], [9.663, 3.922, 17.502], [1.66, 9.242, 16.73]]}, "run_times": ["melt and quench of 2 cells with the learned potential PET-MAD, 64 runs (165 atoms): 2,608 to 5,691 s each on 4 vCPUs (AMD EPYC, Intel Xeon).", "r²SCAN relaxation, 128 runs (165 atoms): 103 to 816 s each on 16 vCPUs (AMD EPYC, Intel Xeon).", "HSE06 single point, 4 runs (165 atoms): 396 to 759 s each on 16 vCPUs (AMD EPYC)."]}